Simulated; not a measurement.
{"formula": "Cs2NaIrF6", "space_group": "R-3m", "property": "effective masses", "method": {"name": "r²SCAN without spin–orbit coupling or phonons, as the bare bands' conductivity masses, averaged over each edge's carriers at 300 K", "program": "The DFT code and BoltzTraP2 26.3.1"}, "notes": ["A carrier's mass is the harmonic mean over directions.", "The distance to the next band is the least at one k-point, among the states within 0.1 eV of the edge.", "Spin–orbit coupling on its heavy atoms can change the masses markedly.", "Values are capped at 50 mₑ. A heavier mass is only rough, and the interpolation's noise can make it far too light.", "Coordinates of k are in the reciprocal axes of the conventional cell.", "The remaining notes are on the crystal's structure and ground state.", "In our tests on compounds of Rh, Ir, Pd, Pt or Au with oxygen or a halogen, the gap in r²SCAN was typically 30 to 50% narrower than HSE06's, which may itself be too wide.", "With spin–orbit coupling a gap in r²SCAN is usually too narrow, so it needn't be nearer the real one than the gap without."], "caution": "Some of these results are doubtful; see the notes after them.", "structure": {"cell": {"a": 6.271, "c": 30.773}, "sites": [["Cs", "6c", 0, 0, 0.1277], ["Cs", "6c", 0, 0, 0.2846], ["Na", "6c", 0, 0, 0.4045], ["Ir", "3a", 0, 0, 0], ["Ir", "3b", 0, 0, 0.5], ["F", "18h", 0.1465, 0.8535, 0.4595], ["F", "18h", 0.1539, 0.8461, 0.0369]], "relaxed_in": "r²SCAN", "starting_structure": "a calculated one from the Open Quantum Materials Database"}, "values": {"electron_mass_mₑ": 9.7, "electron_masses_by_direction_mₑ": {"in the ab plane": 7.0, "along c": 46}, "electron_density_of_states_mass_mₑ": 15, "effective_density_of_conduction_states_at_300_K_per_cm3": 1.5e+21, "conduction_bottom_at": "zone-boundary point k = (0, 0.5, 1)", "distance_to_the_next_conduction_band_eV": 0.0, "hole_mass_mₑ": 37, "hole_masses_by_direction_mₑ": {"in the ab plane": 26, "along c": "over 50"}, "hole_density_of_states_mass_mₑ": 36, "effective_density_of_valence_states_at_300_K_per_cm3": 5.4e+21, "valence_top_at": "zone-boundary point k = (0, 0.5, 1)", "distance_to_the_next_valence_band_eV": 0.0}, "ground_state": {"method": "r²SCAN", "program": "dft", "energy_above_hull_meV_per_atom": 0, "magnetic_order": "none"}, "notes_on_the_results": {"notes": ["Holes, whose edge lies at the zone-boundary point k = (0, 0.5, 1): 26.5 mₑ in the ab plane and 210 along c, with a harmonic mean of 37.4. Their density-of-states mass, with all bands and valleys, is 36.0 mₑ. Two bands meet at the edge, to within 5 meV."], "on_the_method": {"known_error": "We have no test on bands as narrow as its electrons' and holes', whose masses depend strongly on the functional, and whose real carriers often hop as small polarons."}}, "run_times": {"this_property": ["r²SCAN single point with band energies, 4 runs (20 atoms, 32 k-points): from 8 s (bands at 28 k-points) to 23 s (bands at 320 k-points) on 16 vCPUs, summing to 65 s.", "BoltzTraP2, band interpolation and Boltzmann transport (20 atoms, 10 bands, 106 irreducible k-points): 6 s on 4 vCPUs (Intel Xeon).", "Together these used 18 vCPU-minutes."]}}